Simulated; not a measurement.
{"formula": "C12H17Cl2NO4", "space_group": "P-1", "property": "band gap", "method": {"name": "HSE06, without phonons or spin–orbit coupling, but for the values that name the coupling", "program": "dft", "known_error": ""}, "notes": ["Coordinates of k are in the reciprocal axes of the conventional cell."], "structure": {"cell": {"a": 7.501, "b": 9.387, "c": 10.991, "alpha": 101.77, "beta": 107.04, "gamma": 105.47}, "sites": [["C", "2i", 0.0055, 0.4173, 0.2965], ["C", "2i", 0.0342, 0.8038, 0.6127], ["C", "2i", 0.0517, 0.7787, 0.0865], ["C", "2i", 0.0933, 0.7373, 0.7141], ["C", "2i", 0.143, 0.297, 0.5121], ["C", "2i", 0.1462, 0.2249, 0.9035], ["C", "2i", 0.1839, 0.5183, 0.4278], ["C", "2i", 0.24, 0.9179, 0.3309], ["C", "2i", 0.242, 0.4486, 0.5309], ["C", "2i", 0.3211, 0.0731, 0.3108], ["C", "2i", 0.3484, 0.6137, 0.1027], ["C", "2i", 0.385, 0.7664, 0.2013], ["H", "2i", 0.0342, 0.6756, 0.0107], ["H", "2i", 0.1226, 0.8794, 0.0605], ["H", "2i", 0.1018, 0.9047, 0.3482], ["H", "2i", 0.1298, 0.6821, 0.2374], ["H", "2i", 0.12, 0.1172, 0.5701], ["H", "2i", 0.1379, 0.1173, 0.8376], ["H", "2i", 0.2038, 0.3206, 0.8673], ["H", "2i", 0.2108, 0.0954, 0.2341], ["H", "2i", 0.253, 0.2441, 0.0026], ["H", "2i", 0.2579, 0.5175, 0.1245], ["H", "2i", 0.2771, 0.6077, -0.0008], ["H", "2i", 0.3437, 0.9037, 0.4164], ["H", "2i", 0.3665, 0.1645, 0.4043], ["H", "2i", 0.4552, 0.8656, 0.1733], ["H", "2i", 0.4539, 0.0861, 0.2861], ["H", "2i", 0.4798, 0.776, 0.301], ["H", "2i", 0.4911, 0.5989, 0.115], ["O", "2i", 0.0355, 0.5177, 0.7904], ["O", "2i", 0.1125, 0.9404, 0.6158], ["O", "2i", 0.1988, 0.2293, 0.6026], ["O", "2i", 0.2686, 0.6528, 0.437], ["N", "2i", 0.1963, 0.7807, 0.2146], ["Cl", "2i", 0.2956, 0.8525, 0.8589], ["Cl", "2i", 0.4442, 0.558, 0.6746]], "relaxed_in": "r²SCAN+rVV10", "starting_structure": "a measured one from the Crystallography Open Database"}, "values": {"band_gap_eV": 2.14, "gap_type": "indirect, but nearly direct", "valence_top_at": "zone-boundary point k = (0, 0.5, −0.5)", "conduction_bottom_at": "zone-boundary point k = (−0.5, 0.5, 0.5)", "least_direct_gap_eV": 2.17, "least_direct_gap_at": "zone-boundary point k = (0.5, −0.5, 0)", "band_gap_with_spin_orbit_eV": 2.14}, "ground_state": {"method": "r²SCAN+rVV10", "program": "dft", "energy_above_hull_meV_per_atom": 237, "band_gap_eV": 1.37, "magnetic_order": "none"}, "notes_on_the_results": {"notes": ["Spin–orbit coupling doesn't change the gap in r²SCAN on this structure, and so is taken not to change HSE06's.", "The remaining notes are on the crystal's structure and ground state.", "Its volume ends 5% smaller than in the measured structure from which it began. The calculation leaves out thermal and zero-point expansion."]}, "run_times": {"this_property": ["HSE06 single point with band energies (72 atoms, 18 k-points, bands at 7 k-points): 60 s on 32 vCPUs (Intel Xeon).", "r²SCAN single point, 2 runs (72 atoms): 10 s (18 k-points) and 24 s (60 k-points) on 16 vCPUs (Intel Xeon).", "r²SCAN single point with band energies, 2 runs (72 atoms, 18 k-points): 28 s (bands at 83 k-points) and 37 s (bands at 60 k-points) on 16 vCPUs (Intel Xeon).", "r²SCAN+SOC single point with band energies (72 atoms, 18 k-points, with a search for the band edges over many further k-points): 29 s on 16 vCPUs (Intel Xeon).", "Together these used 66 vCPU-minutes.", "Of these, the runs added for a study of the band edges with spin–orbit coupling (methods run: r²SCAN, r²SCAN+SOC) used 34 vCPU-minutes.", "A calculation may also rest on runs that weren't added for it."]}}